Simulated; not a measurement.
{"formula": "YFeIrGe2", "space_group": "I-4m2", "property": "Bader charges", "method": {"name": "r²SCAN, with Bader's analysis of the density", "program": "our DFT code", "known_error": "In our tests on over 100 crystals, our DFT code's and VASP's mean charges of an element differed by 0.01 e in the median, and by about 0.3 e at most, in perchlorates, where our DFT code's match a calculation with all the electrons."}, "notes": ["Sites are numbered by element in the order of the structure's list, and are given only where an element's atoms differ by 0.05 e or more.", "A range is over the atoms of one site, which the magnetic order or its distortion makes unlike.", "A Bader charge is not an oxidation state: in a salt it's usually smaller, and in an alloy it also counts how the atoms share the space.", "Our own script averages the atoms' charges, and gives any maximum of the density on a bond between two like atoms of a non-metal or metalloid to those atoms.", "Electrons between the atoms, as in an electride, count as an atom's unless the density has a maximum there.", "The values leave out spin–orbit coupling.", "The remaining notes are on the crystal's structure and ground state.", "r²SCAN puts the magnetic metals Cr, Fe and Co too low in energy beside many of their compounds, so one that has been made can seem unstable, most of all where that element is among its competing phases.", "r²SCAN can give a metal moments that are too large, or that the real one lacks, and can choose the wrong order."], "caution": "The crystal's structure or ground state is in some doubt; see the notes after the results.", "values": {"mean_charges_e": {"Y": 1.73, "Fe": 0.29, "Ir": -1.21, "Ge": -0.41}, "charges_of_unlike_sites_e": {"Ge": {"from": -0.44, "to": -0.38}}, "mean_basin_volumes_Å3": {"Y": 15.3, "Fe": 12.7, "Ir": 22.1, "Ge": 17.8}}, "structure": {"cell": {"a": 4.043, "c": 10.481}, "sites": [["Y", "2a", 0, 0, 0], ["Fe", "2c", 0, 0.5, 0.25], ["Ir", "2d", 0, 0.5, 0.75], ["Ge", "4e", 0, 0, 0.3805]], "relaxed_in": "r²SCAN", "starting_structure": "a calculated one from the Alexandria database"}, "ground_state": {"method": "r²SCAN", "program": "our DFT code", "energy_above_hull_meV_per_atom": 80, "magnetic_order": "antiferromagnetic"}, "notes_on_the_results": {"notes": ["The remaining notes are on the crystal's structure and ground state.", "In its magnetic order, a distortion strains the crystal by up to 1.1% and shifts atoms by up to 0.06 Å, which is averaged out in the structure that is given."]}, "run_times": {"this_property": ["Our DFT code, r²SCAN single point with Bader charges (10 atoms, 576 k-points, spin-polarised): 65 s on 16 vCPUs (AMD EPYC)."]}}